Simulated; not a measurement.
{"formula": "Ba2NbO4", "space_group": "I4/mmm", "property": "surface energy and work function", "of": {"face": "(1 0 1)", "termination": "half a plane of O, with Ba at 0.57 Å beneath it as cut"}, "method": {"name": "r²SCAN on a slab", "program": "dft", "known_error": "In our r²SCAN tests on four faces of Fe and Ni, work functions were 0.25 to 1.0 eV too low, and Fe's mean surface energy matched measurement; other magnets' are untested."}, "notes": ["Those differ slightly, which adds to the error of any difference between the runs, and can by itself fail a check.", "The slab was started in the crystal's magnetic order, and no other was tried at the face.", "The surface stress is rough: in our test on one face of a metal, it went from 0.8 to 1.9 N/m with the mesh and the thickness.", "The cut leaves half of one plane on each side, and a face that ends in a whole plane can have very different values.", "The cut breaks 27.8 Ba–O (2.84 to 2.90 Å) and 3.5 Nb–O (2.05 Å) bonds per nm², for the two new faces together.", "The slab is bare and stoichiometric. A learned potential (PET-OMat) chose its cut and starting positions, from which r²SCAN relaxed it. A reconstruction may have been missed, and no other thickness was tried.", "The remaining notes are on the crystal's structure and ground state.", "Without a U, r²SCAN can turn an insulating oxide or halide with moments into a metal.", "r²SCAN can give a metal moments that are too large, or that the real one lacks, and can choose the wrong order."], "values": {"surface_energy_J_per_m2": 0.9, "work_function_eV": 2.18, "tensile_surface_stress_averaged_over_directions_N_per_m": 1.2, "outer_atoms_move_out_from_slab_middle_A": {"O": -0.2}}, "structure": {"cell": {"a": 4.094, "c": 13.45}, "sites": [["Ba", "4e", 0, 0, 0.3535], ["Nb", "2a", 0, 0, 0], ["O", "4c", 0, 0.5, 0], ["O", "4e", 0, 0, 0.1543]], "relaxed_in": "r²SCAN", "starting_structure": "a calculated one from the Alexandria database", "slab": {"atoms": 42, "thickness_A": 11.8, "surface_cell": {"a": 4.09, "b": 14.06, "gamma": 90.0}}}, "ground_state": {"method": "r²SCAN", "program": "dft", "energy_above_hull_meV_per_atom": 6, "magnetic_order": "antiferromagnetic"}, "notes_on_the_results": {"notes": ["Another cut of this face gives 0.92 J/m², as the mean of its two sides."]}, "run_times": {"this_property": ["The learned potential PET-OMat, first guess at the structure, which DFT may not use (14 atoms): 10 s on 4 vCPUs (AMD EPYC).", "The learned potential PET-OMat, screening and relaxations of candidate slabs, 3 runs (at most 96 atoms): from 1.7 min (1 face) to 5.7 min (13 faces) on 16 vCPUs (AMD EPYC), summing to 9.3 min.", "r²SCAN relaxation in a fixed cell, 2 runs (14 atoms, 81 k-points, spin-polarised, cell with vacuum): 7.9 min (6 steps) and 13 min (7 steps) on 4 vCPUs.", "r²SCAN single point (14 atoms, 196 k-points, spin-polarised, cell with vacuum): 21 min on 4 vCPUs (Intel Xeon Platinum 8259CL).", "r²SCAN single point (14 atoms, 980 k-points, spin-polarised): 25 s on 4 vCPUs (AMD EPYC 9R45).", "r²SCAN relaxation in a fixed cell, 3 runs (spin-polarised, cell with vacuum): from 3.2 min (42 atoms, 27 k-points, 8 steps) to 20 min (56 atoms, 18 k-points, 7 steps) on 16 vCPUs, summing to 33 min.", "r²SCAN relaxation in a fixed cell (42 atoms, 27 k-points, spin-polarised, cell with vacuum, 7 steps): 9 s on one H100 GPU.", "r²SCAN single point, 6 runs (spin-polarised): from 30 s (14 atoms, 952 k-points) to 13 min (56 atoms, 42 k-points, cell with vacuum) on 16 vCPUs, summing to 30 min.", "Together these used 22 vCPU-hours and 9 s of an H100.", "These runs were for 5 cuts of its faces together."]}}